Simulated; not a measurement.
{"formula": "Cs2KRuF6", "space_group": "Fm-3m", "property": "orbital make-up of the electronic states", "method": {"name": "r²SCAN, with Löwdin's projections of the states", "program": "our DFT code", "known_error": "In our tests on 61 crystals, our DFT code and VASP agreed within 0.05 eV on a centre and 1 point on a share nine times in ten, but another choice of orbitals often changes a share by 10 to 60% of itself, and typically moves a centre by 0.1 eV, or by 0.3 for an early metal's d and 0.7 for a metal's p."}, "notes": ["Our DFT code projects the states on free atoms' orbitals, made orthogonal by Löwdin's method, and our own script averages over energy, so counts and shares are approximate.", "A shell's centre is the mean energy of the middle 80% of its filled states, over all its element's atoms, and its marks are the means around their 10% and 90% points. Its count includes its share of the bonds, so a formally empty shell has one too.", "What a shell has below the lowest energy that is counted, as in the 2s bands of N, O and F, is left out, so its count can be short.", "Energies are from the valence-band top, and states are counted down to −12 eV, or −17 for Cs 5p and K 3p. A shell may have gaps between its marks, so its centre is a mean and needn't be a level. Weight in a distant band can pull a mark far out, and the centre too.", "The shares of the highest filled and the lowest empty state are means over any states that are degenerate with them. Those within 0.3 eV can differ, since a flatter band nearby can outweigh that state.", "The rest of the states lies in shells that aren't named, such as most elements' outer s, or in no orbital, as between the atoms. Most metals' empty p shells aren't projected on, so their neighbours' counts and shares take in part of that weight.", "The empty d shell of Cs isn't projected on, so the other atoms' shares take in part of that weight.", "These states are calculated without spin–orbit coupling, which would split Cs 5p.", "The remaining notes are on the crystal's structure and ground state.", "r²SCAN can choose the wrong magnetic order, or give one to a crystal that really has none."], "caution": "The crystal's structure or ground state is in some doubt; see the notes after the results.", "structure": {"cell": {"a": 9.097}, "sites": [["Cs", "8c", 0.25, 0.25, 0.25], ["K", "4a", 0, 0, 0], ["Ru", "4b", 0.5, 0.5, 0.5], ["F", "24e", 0.2794, 0, 0]], "relaxed_in": "r²SCAN", "starting_structure": "a calculated one from the Materials Project"}, "values": {"filled_shells": {"Cs 5p": {"electrons_per_atom": 5.9, "centre_eV": -8.41, "lower_mark_eV": -8.7, "upper_mark_eV": -7.4}, "K 3p": {"electrons_per_atom": 6.0, "centre_eV": -13.31, "lower_mark_eV": -13.4, "upper_mark_eV": -13.3}, "Ru 4d": {"electrons_per_atom": 6.0, "centre_eV": -2.3, "lower_mark_eV": -6.7, "upper_mark_eV": 0.0}, "F 2p": {"electrons_per_atom": 5.7, "centre_eV": -5.1, "lower_mark_eV": -6.6, "upper_mark_eV": -4.1}}, "shares_within_0.3_eV_of_the_valence_band_top_percent": {"Ru 4d": 80, "F 2p": 18, "the rest": 2}, "shares_within_0.3_eV_of_the_conduction_band_bottom_percent": {"Ru 4d": 83, "F 2p": 15, "the rest": 2}, "shares_of_the_highest_filled_state_percent": {"Ru 4d": 80, "F 2p": 19, "the rest": 1}, "shares_of_the_lowest_empty_state_percent": {"Ru 4d": 83, "F 2p": 13, "the rest": 4}, "other_spins_edge_below_the_valence_band_top_eV": 0.37, "other_spins_edge_above_the_conduction_band_bottom_eV": 1.58, "top_and_bottom_have_opposite_spins": false}, "ground_state": {"method": "r²SCAN", "program": "our DFT code", "energy_above_hull_meV_per_atom": 0, "magnetic_order": "ferromagnetic", "kind_of_order_is_decided_in_this_method": false}, "notes_on_the_results": {"notes": ["The highest energy at which Cs 5p holds most of the states is −8.07 eV, and the next band begins 0.95 eV above that. The highest energy at which K 3p holds most of the states is −13.22 eV, and the next band begins 4.30 eV above that.", "The remaining notes are on the crystal's structure and ground state.", "The magnetic order is undecided, since the lowest states are too close to rank with confidence.", "A distortion to a lower symmetry strains the crystal by up to 0.9% and shifts atoms by up to 0.02 Å, which is averaged out in the structure that is given.", "Without a U, the gap in r²SCAN of a compound with moments on an open d shell can be several times too narrow.", "The ground state leaves out spin–orbit coupling, which is strong on Ru, and can change or remove the moments, and with them the order and any gap."]}, "run_times": {"this_property": ["Our DFT code, r²SCAN single point with density of states (10 atoms, 7×7×7 k-mesh, 12×12×12 k-mesh for the density of states, spin-polarised): 40 s on 16 vCPUs (Intel Xeon)."]}}